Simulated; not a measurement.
{"subject": "A step of wet etching: the W–O bond of WO₂(OH)–OWO₂OH, attacked in water by HF, with 2 further water molecules", "context": "The cluster is a free molecule that stands for one site of WO₃, as on the metal in an oxidising bath, with no lattice to hold it. A metal starts with at most four neighbours here, fewer than it has in many solids, and so may react far more easily than its film. Its levels include its uptake of water, which is taken to be fast, so they aren't like for like with a nonmetal's. It can take up only the case's own few waters, which it shares with any second metal, so it may still have too few. The etchant is met in dilute HF. Clusters and etchants are crossed systematically, so this needn't be a workable etch, and one step's rate isn't a film's etch rate.", "cluster_smiles": "[O]=[W](=[O])([OH])[O:2][W:1](=[O])(=[O])[OH]", "etchant_smiles": "[FH:3]", "numbered_atoms": "1 is the centre, 2 leaves it, and 3 or an atom like it attacks. Protons on N, O, S and halogens are free to move, so the names are of the starting forms.", "total_charge": 0, "method": {"search": "A learned potential (OrbMol-v2), with a correction for the solvent that we fitted to DFT, searched at random for the complexes, intermediates and saddles, with protons passing directly or by way of the other molecules. It kept only paths on which the named etchant breaks the named bond, though a water may bind the centre too, and which leave the cluster's other bonds whole. So an attack by another of the molecules, on another bond or on a capping group may be faster. It also left out structures with a further bridge to a metal, which can be much lower. Most of that search ran on a quicker network that we taught to copy the potential, which then refined the lowest. A second search tried more of the waters on each metal, and other ways of sharing them and their protons, at the minima and saddles of the likelier paths, and a third did so again at those that then seemed to decide the barrier. DFT converged those that seemed clearly lower, and ωB97M-V chose among them. B3LYP-D4 binds each of a metal's ligands about 10 kJ/mol more weakly than ωB97M-V. That, and its liking for H₃O⁺, were then allowed for in choosing those forms, the paths and the side wells. All structures are closed shells, so no path by way of radicals, or of the solid's own electrons and holes, was searched.", "structures_and_vibrations": "B3LYP-D4 in PySCF, in a C-PCM continuum of water with SMD's radii (but at least 2 Å for metals), then converged the lowest candidates, followed each saddle downhill to both its ends by relaxations in short steps, and gave the vibrations, by differences of its forces. Its basis is def2-SVP on H to F, and def2-TZVP on heavier atoms without the main groups' f functions, with diffuse functions on N, chalcogens and halogens. Every structure, vibration and energy here is from DFT or beyond. ", "energies": "Final energies are single points by PySCF, in the def2-TZVPD basis with density fitting, in SMD's continuum of water at 25 °C, with SMD18's radii for Br and I and at least 2 Å for each metal. Elements past Kr have def2's scalar-relativistic core potentials, and there is no other relativity, no spin–orbit coupling and no counterpoise correction. The second continuum is C-PCM, with 1.2 times the van der Waals radii (1.32 Å for H, and at least 2.4 Å for metals) and no surface tensions. The values in a vacuum are on the same structures. There most ions with two or more negative charges don't bind their last electrons, which only the basis holds in. CCSD(T) is a composite estimate of its basis limit in a vacuum, with ωB97M-V's solvation energy added: Hartree–Fock in quadruple zeta, MP2's correlation extrapolated from triple and quadruple zeta (both by PySCF), and Psi4's DLPNO-CCSD(T) less its local MP2 in triple zeta, with its normal cut-offs, but for a tight one on pairs and looser ones on triples. The bases are jun-cc-pV(n+d)Z for H, B to F and Al to Cl, cc-pwCVnZ for the d block, and aug-cc-pwCVnZ less its highest diffuse shell for the heavier p block, with core potentials from Cu on. The d block's outer cores and the heavier p block's d shells are correlated, and other cores are frozen. On 14 small reactions of ours, the local approximation was 0.014 eV (0.6% of their mean size) from canonical CCSD(T) on average, and at most 0.04 eV (3%), and bound every complex a little too weakly.", "charges_and_bond_orders": "Charges, Wiberg's bond orders (both in intrinsic atomic orbitals) and frontier levels are ωB97M-V's in SMD. Atoms are numbered by their lines in that point's own structure, and angles are in degrees.", "free_energies": "A free energy adds to each method's energy the zero-point and thermal terms of a rigid rotor and harmonic oscillator, with Grimme's free-rotor entropy for soft modes, at 1 mol/L. Each state is the lowest arrangement that was found for it, with no symmetry number or entropy of conformers, so values are for one bond. Changes of conformer and of hydrogen bonds, the moves of protons away from an intermediate's centre or within the reactants' and products' complexes, and a metal's uptake of water are all taken to be fast.", "barriers_and_rates": "The barrier is the largest rise in free energy along the path, from the separate reactants, their complex, or any intermediate that is reached before that rise's top. B3LYP-D4, with estimated thermal terms, judges which minima off the path are so reached. But where such a minimum seemed deep enough to raise the barrier, and its way in lay within about 30 kJ/mol of that top, ωB97M-V at 25 °C settles it for all methods. Every method's barrier is along the path that is lowest by ωB97M-V, which needn't be its own lowest. Rates are Eyring's, with no tunnelling or recrossing. The continuum is that of pure water at 25 °C at every temperature, which is a rough stand-in for a hot or concentrated bath, and its own entropy is counted in the energy. Bringing molecules together costs a gas's entropy here, so a barrier from the separate reactants probably grows too fast with temperature, by roughly 15 kJ/mol in 100 K, and these rates give no reliable activation energy."}, "known_errors": "These calculations missed their check against measurements, in every method. On 31 measured rates of molecules in water, ωB97M-V's barriers are 13 kJ/mol (17%) off on average, which is over a hundredfold in rate. It orders 49 of 53 clearly different pairs of molecules' rates rightly, but its differences are about as far off as the measured ones are large. Against 19 etch rates of Si, Ge and their compounds, each taken as one site's barrier, it's 27 kJ/mol (30%) off, and orders only 16 of 21 clear pairs rightly, so it doesn't predict selectivities. Its 22 activation energies are 30 kJ/mol (51%) too low on average. No molecule tested an oxidation, fluoride's attack on Si, or any bond of Si or Ge but Si–O, and nothing tested HfO₂, ZrO₂, a low-k film or any III–V compound but AlN. For metals, ωB97M-V's barriers are 15 kJ/mol (29%) too low on average for eight exchanges on dissolved Al and Ga. Against nine etch rates of metals' oxides they are 44 (54%) too low, and order only 8 of 14 clear pairs rightly. In our own tests, three new searches in place of the one, with an earlier and less thorough way of following them up, moved 102 barriers by 4 kJ/mol (6%) on average, 13 of them by over 10, and by at most 26. Converging and vibrating the structures again in a triple-zeta basis on every atom moved 21 smaller cases' barriers by 1.2 kJ/mol (1.4%) on average, and by at most 4. The forces leave out the grid's response. Adding it, on a finer grid, moved 34 structures' free energies by 0.3 kJ/mol on average (0.4% of a typical barrier), and by at most 3.", "separate_reactants": {"about": "The zero of every level is the cluster alone at 1 mol/L, and the etchant together with its waters at 1 mol/L, each in the continuum. Its metal has taken up no more water there, so the other levels include any that it then binds.", "cluster": {"centre": "W6", "centre's_charge": 2.16, "centre's_neighbours": [{"atoms": "W6–O5", "group": "O(W), which leaves", "length_ang": 1.892, "bond_order": 0.8, "charge": -0.81, "hydrogen_bonds_accepted": 0}, {"atoms": "W6–O7", "group": "OH", "length_ang": 1.877, "bond_order": 0.91, "charge": -0.78, "hydrogen_bonds_accepted": 0, "angle_from_the_leaving_atom": 113}, {"atoms": "W6–O8", "group": "O", "length_ang": 1.726, "bond_order": 1.68, "charge": -0.71, "hydrogen_bonds_accepted": 0, "angle_from_the_leaving_atom": 110}, {"atoms": "W6–O9", "group": "O", "length_ang": 1.725, "bond_order": 1.69, "charge": -0.71, "hydrogen_bonds_accepted": 0, "angle_from_the_leaving_atom": 109}], "highest_filled_eV": -11.31, "lowest_empty_eV": 0.129, "imaginary_modes_counted_as_real_per_cm": ["20i"]}, "etchant_with_its_waters": {"molecules": "HF + 2 H₂O", "highest_filled_eV": -11.916}}, "mechanism": "binding first: the metal takes a new group, beside its waters or in place of one, and the bond breaks afterwards", "lowest_path_found": [{"point": "the reactants' complex", "molecules": "W₂H₆O₉ + HF", "free_energy_at_25_C_kJ_per_mol": {"ωB97M-V": -11.7, "PBE0-D3(BJ)": -3.6, "r²SCAN-D4": -17.5, "LC-ωPBE-D3(BJ)": -9.1, "ωB97M-V in C-PCM": -29.0}, "energy_without_thermal_terms_by_ωB97M-V_kJ_per_mol": -79.3, "centre": "W6", "centre's_charge": 2.15, "centre's_neighbours": [{"atoms": "W6–O5", "group": "O(W), which leaves", "length_ang": 1.851, "bond_order": 0.95, "charge": -0.82, "hydrogen_bonds_accepted": 0}, {"atoms": "W6–O7", "group": "O", "length_ang": 1.742, "bond_order": 1.57, "charge": -0.76, "hydrogen_bonds_accepted": 1, "angle_from_the_leaving_atom": 106}, {"atoms": "W6–O8", "group": "O", "length_ang": 1.734, "bond_order": 1.65, "charge": -0.73, "hydrogen_bonds_accepted": 0, "angle_from_the_leaving_atom": 111}, {"atoms": "W6–O9", "group": "OH", "length_ang": 1.878, "bond_order": 0.91, "charge": -0.79, "hydrogen_bonds_accepted": 0, "angle_from_the_leaving_atom": 112}]}, {"point": "saddle 1", "what": "Between the two ends of its descents, W6–F10 forms and H15 moves from F10 to O3.", "unstable_mode_per_cm": "300i", "that_mode_mostly_changes": ["O3–H15", "F10–H15"], "free_energy_at_25_C_kJ_per_mol": {"ωB97M-V": -5.1, "PBE0-D3(BJ)": 6.9, "r²SCAN-D4": -18.3, "LC-ωPBE-D3(BJ)": -2.5, "ωB97M-V in C-PCM": -32.4}, "energy_without_thermal_terms_by_ωB97M-V_kJ_per_mol": -69.9, "centre": "W6", "centre's_charge": 2.11, "centre's_neighbours": [{"atoms": "W6–O5", "group": "O(W), which leaves", "length_ang": 1.883, "bond_order": 0.84, "charge": -0.82, "hydrogen_bonds_accepted": 0}, {"atoms": "W6–O7", "group": "O", "length_ang": 1.739, "bond_order": 1.59, "charge": -0.74, "hydrogen_bonds_accepted": 1, "angle_from_the_leaving_atom": 108}, {"atoms": "W6–O8", "group": "O", "length_ang": 1.729, "bond_order": 1.69, "charge": -0.7, "hydrogen_bonds_accepted": 0, "angle_from_the_leaving_atom": 102}, {"atoms": "W6–O9", "group": "OH", "length_ang": 1.908, "bond_order": 0.84, "charge": -0.81, "hydrogen_bonds_accepted": 0, "angle_from_the_leaving_atom": 126}, {"atoms": "W6–F10", "group": "FH", "length_ang": 2.391, "bond_order": 0.16, "charge": -0.58, "hydrogen_bonds_accepted": 0, "angle_from_the_leaving_atom": 78}], "other_changing_bonds": [{"atoms": "O3–H15", "length_ang": 1.225, "bond_order": 0.4}, {"atoms": "F10–H15", "length_ang": 1.125, "bond_order": 0.41}]}, {"point": "intermediate 1", "what": "an intermediate with the bond whole, and a new group other than water on the metal", "molecules": "W₂H₅O₈F + H₂O", "free_energy_at_25_C_kJ_per_mol": {"ωB97M-V": -43.6, "PBE0-D3(BJ)": -33.5, "r²SCAN-D4": -48.2, "LC-ωPBE-D3(BJ)": -41.3, "ωB97M-V in C-PCM": -60.1}, "energy_without_thermal_terms_by_ωB97M-V_kJ_per_mol": -115.9, "centre": "W6", "centre's_charge": 2.1, "centre's_neighbours": [{"atoms": "W6–O5", "group": "O(W), which leaves", "length_ang": 1.95, "bond_order": 0.67, "charge": -0.81, "hydrogen_bonds_accepted": 0}, {"atoms": "W6–O7", "group": "O", "length_ang": 1.728, "bond_order": 1.71, "charge": -0.68, "hydrogen_bonds_accepted": 0, "angle_from_the_leaving_atom": 98}, {"atoms": "W6–O8", "group": "O", "length_ang": 1.729, "bond_order": 1.7, "charge": -0.69, "hydrogen_bonds_accepted": 0, "angle_from_the_leaving_atom": 99}, {"atoms": "W6–O9", "group": "OH₂", "length_ang": 2.269, "bond_order": 0.25, "charge": -0.74, "hydrogen_bonds_accepted": 0, "angle_from_the_leaving_atom": 81}, {"atoms": "W6–F10", "group": "F", "length_ang": 1.923, "bond_order": 0.61, "charge": -0.56, "hydrogen_bonds_accepted": 0, "angle_from_the_leaving_atom": 153}, {"atoms": "W6–O12", "group": "OH₂", "length_ang": 2.348, "bond_order": 0.21, "charge": -0.74, "hydrogen_bonds_accepted": 0, "angle_from_the_leaving_atom": 83}]}, {"point": "saddle 2", "what": "Between the two ends of its descents, H18 moves from O12 to O5 and H19 moves from O9 to O12.", "unstable_mode_per_cm": "631i", "that_mode_mostly_changes": ["O12–H18", "O5–H18"], "free_energy_at_25_C_kJ_per_mol": {"ωB97M-V": 0.8, "PBE0-D3(BJ)": 9.3, "r²SCAN-D4": -10.9, "LC-ωPBE-D3(BJ)": 1.9, "ωB97M-V in C-PCM": -13.4}, "energy_without_thermal_terms_by_ωB97M-V_kJ_per_mol": -61.1, "centre": "W6", "centre's_charge": 2.1, "centre's_neighbours": [{"atoms": "W6–O5", "group": "OH(W), which leaves", "length_ang": 2.338, "bond_order": 0.22, "charge": -0.83, "hydrogen_bonds_accepted": 0}, {"atoms": "W6–O7", "group": "O", "length_ang": 1.729, "bond_order": 1.7, "charge": -0.69, "hydrogen_bonds_accepted": 0, "angle_from_the_leaving_atom": 89}, {"atoms": "W6–O8", "group": "O", "length_ang": 1.73, "bond_order": 1.69, "charge": -0.7, "hydrogen_bonds_accepted": 0, "angle_from_the_leaving_atom": 166}, {"atoms": "W6–O9", "group": "OH", "length_ang": 1.943, "bond_order": 0.75, "charge": -0.81, "hydrogen_bonds_accepted": 1, "angle_from_the_leaving_atom": 81}, {"atoms": "W6–F10", "group": "F", "length_ang": 1.933, "bond_order": 0.58, "charge": -0.56, "hydrogen_bonds_accepted": 0, "angle_from_the_leaving_atom": 76}, {"atoms": "W6–O11", "group": "OH₂", "length_ang": 2.326, "bond_order": 0.22, "charge": -0.74, "hydrogen_bonds_accepted": 0, "angle_from_the_leaving_atom": 79}], "other_changing_bonds": [{"atoms": "O5–H18", "length_ang": 1.176, "bond_order": 0.45}, {"atoms": "O9–H19", "length_ang": 1.828, "bond_order": 0.08}, {"atoms": "O12–H18", "length_ang": 1.245, "bond_order": 0.38}]}, {"point": "intermediate 2", "what": "an intermediate with the bond whole, and a new group other than water on the metal", "molecules": "W₂H₇O₉F", "free_energy_at_25_C_kJ_per_mol": {"ωB97M-V": -32.2, "PBE0-D3(BJ)": -11.9, "r²SCAN-D4": -32.8, "LC-ωPBE-D3(BJ)": -28.3, "ωB97M-V in C-PCM": -62.4}, "energy_without_thermal_terms_by_ωB97M-V_kJ_per_mol": -106.0, "centre": "W6", "centre's_charge": 2.12, "centre's_neighbours": [{"atoms": "W6–O5", "group": "OH(W), which leaves", "length_ang": 1.968, "bond_order": 0.66, "charge": -0.81, "hydrogen_bonds_accepted": 0}, {"atoms": "W6–O7", "group": "O", "length_ang": 1.726, "bond_order": 1.72, "charge": -0.67, "hydrogen_bonds_accepted": 0, "angle_from_the_leaving_atom": 100}, {"atoms": "W6–O8", "group": "O", "length_ang": 1.734, "bond_order": 1.66, "charge": -0.68, "hydrogen_bonds_accepted": 1, "angle_from_the_leaving_atom": 95}, {"atoms": "W6–O9", "group": "OH₂", "length_ang": 2.278, "bond_order": 0.24, "charge": -0.74, "hydrogen_bonds_accepted": 0, "angle_from_the_leaving_atom": 79}, {"atoms": "W6–F10", "group": "F", "length_ang": 1.918, "bond_order": 0.62, "charge": -0.55, "hydrogen_bonds_accepted": 0, "angle_from_the_leaving_atom": 153}, {"atoms": "W6–O12", "group": "OH₂", "length_ang": 2.306, "bond_order": 0.23, "charge": -0.73, "hydrogen_bonds_accepted": 0, "angle_from_the_leaving_atom": 80}]}, {"point": "held point 1", "what": "No lower saddle was found for this part, in which W6–O5 breaks. In its place this is the structure relaxed with O5–W6 held apart, from which DFT falls to the bonded side when it's let go.", "force_left_on_that_bond_eV_per_ang": 0.05, "free_energy_at_25_C_kJ_per_mol": {"ωB97M-V": 2.4, "PBE0-D3(BJ)": 15.1, "r²SCAN-D4": -1.1, "LC-ωPBE-D3(BJ)": 4.4, "ωB97M-V in C-PCM": -12.3}, "energy_without_thermal_terms_by_ωB97M-V_kJ_per_mol": -71.2, "centre": "W6", "centre's_charge": 2.15, "centre's_neighbours": [{"atoms": "W6–O5", "group": "OH(W), which leaves", "length_ang": 3.658, "bond_order": 0, "charge": -0.81, "hydrogen_bonds_accepted": 0}, {"atoms": "W6–O7", "group": "O", "length_ang": 1.722, "bond_order": 1.71, "charge": -0.69, "hydrogen_bonds_accepted": 0, "angle_from_the_leaving_atom": 177}, {"atoms": "W6–O8", "group": "O", "length_ang": 1.727, "bond_order": 1.72, "charge": -0.69, "hydrogen_bonds_accepted": 0, "angle_from_the_leaving_atom": 78}, {"atoms": "W6–O9", "group": "OH₂", "length_ang": 2.249, "bond_order": 0.27, "charge": -0.73, "hydrogen_bonds_accepted": 0, "angle_from_the_leaving_atom": 83}, {"atoms": "W6–F10", "group": "F", "length_ang": 1.908, "bond_order": 0.64, "charge": -0.54, "hydrogen_bonds_accepted": 0, "angle_from_the_leaving_atom": 70}, {"atoms": "W6–O12", "group": "OH", "length_ang": 1.932, "bond_order": 0.75, "charge": -0.8, "hydrogen_bonds_accepted": 1, "angle_from_the_leaving_atom": 71}]}, {"point": "the products' complex", "molecules": "WH₅O₅F + WH₂O₄", "free_energy_at_25_C_kJ_per_mol": {"ωB97M-V": -25.2, "PBE0-D3(BJ)": -14.7, "r²SCAN-D4": -31.1, "LC-ωPBE-D3(BJ)": -22.6, "ωB97M-V in C-PCM": -43.5}, "energy_without_thermal_terms_by_ωB97M-V_kJ_per_mol": -93.4, "centre": "W6", "centre's_charge": 2.12, "centre's_neighbours": [{"atoms": "W6–O5", "group": "O(W), which leaves", "length_ang": 6.088, "bond_order": 0, "charge": -0.71, "hydrogen_bonds_accepted": 0}, {"atoms": "W6–O7", "group": "O", "length_ang": 1.728, "bond_order": 1.71, "charge": -0.69, "hydrogen_bonds_accepted": 0}, {"atoms": "W6–O8", "group": "O", "length_ang": 1.736, "bond_order": 1.64, "charge": -0.67, "hydrogen_bonds_accepted": 1}, {"atoms": "W6–O9", "group": "OH₂", "length_ang": 2.308, "bond_order": 0.23, "charge": -0.72, "hydrogen_bonds_accepted": 0}, {"atoms": "W6–F10", "group": "F", "length_ang": 1.928, "bond_order": 0.6, "charge": -0.56, "hydrogen_bonds_accepted": 0}, {"atoms": "W6–O11", "group": "OH₂", "length_ang": 2.292, "bond_order": 0.24, "charge": -0.74, "hydrogen_bonds_accepted": 0}, {"atoms": "W6–O12", "group": "OH", "length_ang": 1.942, "bond_order": 0.73, "charge": -0.79, "hydrogen_bonds_accepted": 1}]}], "barrier": {"at_25_C_kJ_per_mol": {"ωB97M-V": 46.0, "PBE0-D3(BJ)": 48.5, "r²SCAN-D4": 47.1, "LC-ωPBE-D3(BJ)": 45.7, "ωB97M-V in C-PCM": 50.1}, "range_over_the_methods_kJ_per_mol": 4.4, "that_range_as_percent_of_ωB97M-V's_barrier": 10, "by_ωB97M-V_it_runs": "from intermediate 1 to held point 1", "its_parts_by_ωB97M-V_kJ_per_mol": {"energy_in_a_vacuum": 14.1, "the_continuum": 30.7, "zero_point_energy": -2.8, "thermal_enthalpy": -2.8, "minus_T_times_entropy": 6.9}, "the_same_rise_by_the_structures'_B3LYP-D4_kJ_per_mol": 54.7}, "rates": [{"celsius": 25, "barrier_by_ωB97M-V_kJ_per_mol": 46.0, "log10_of_the_rate_per_second_with_1_mol_per_L_of_etchant": {"ωB97M-V": 4.7, "PBE0-D3(BJ)": 4.3, "r²SCAN-D4": 4.5, "LC-ωPBE-D3(BJ)": 4.8, "ωB97M-V in C-PCM": 4.0}}, {"celsius": 80, "barrier_by_ωB97M-V_kJ_per_mol": 47.4, "log10_of_the_rate_per_second_with_1_mol_per_L_of_etchant": {"ωB97M-V": 5.9, "PBE0-D3(BJ)": 5.5, "r²SCAN-D4": 5.7, "LC-ωPBE-D3(BJ)": 5.9, "ωB97M-V in C-PCM": 5.3}}], "another_path": {"mechanism": "binding first: the metal takes a new group, beside its waters or in place of one, and the bond breaks afterwards", "points": ["the reactants' complex", "saddle 1", "intermediate 1", {"point": "saddle 3", "what": "Between the two ends of its descents, W6–O5 breaks.", "unstable_mode_per_cm": "16i", "that_mode_mostly_changes": ["O5–W6"], "free_energy_at_25_C_kJ_per_mol": {"ωB97M-V": 3.9, "PBE0-D3(BJ)": 17.5, "r²SCAN-D4": -0.2, "LC-ωPBE-D3(BJ)": 6.8, "ωB97M-V in C-PCM": -15.1}, "energy_without_thermal_terms_by_ωB97M-V_kJ_per_mol": -70.9, "centre": "W6", "centre's_charge": 2.15, "centre's_neighbours": [{"atoms": "W6–O5", "group": "O(W), which leaves", "length_ang": 3.179, "bond_order": 0.03, "charge": -0.73, "hydrogen_bonds_accepted": 0}, {"atoms": "W6–O7", "group": "O", "length_ang": 1.719, "bond_order": 1.75, "charge": -0.66, "hydrogen_bonds_accepted": 0, "angle_from_the_leaving_atom": 179}, {"atoms": "W6–O8", "group": "O", "length_ang": 1.747, "bond_order": 1.54, "charge": -0.73, "hydrogen_bonds_accepted": 1, "angle_from_the_leaving_atom": 72}, {"atoms": "W6–O9", "group": "OH₂", "length_ang": 2.189, "bond_order": 0.34, "charge": -0.7, "hydrogen_bonds_accepted": 0, "angle_from_the_leaving_atom": 88}, {"atoms": "W6–F10", "group": "F", "length_ang": 1.938, "bond_order": 0.57, "charge": -0.58, "hydrogen_bonds_accepted": 0, "angle_from_the_leaving_atom": 67}, {"atoms": "W6–O12", "group": "OH", "length_ang": 1.895, "bond_order": 0.88, "charge": -0.78, "hydrogen_bonds_accepted": 0, "angle_from_the_leaving_atom": 79}]}, "the products' complex"], "barrier_at_25_C_kJ_per_mol": {"ωB97M-V": 47.6, "PBE0-D3(BJ)": 50.9, "r²SCAN-D4": 48.0, "LC-ωPBE-D3(BJ)": 48.1, "ωB97M-V in C-PCM": 45.0}}, "net_reaction": {"about": "That bond's reaction with the neutral reagent, between separate molecules in the continuum with no explicit water, each at 1 mol/L but for water, which is pure. Against eight measured equilibria, ωB97M-V's net reactions are 28 kJ/mol (109%) too favourable for the four in which HF replaces a borate's OH, and 6 (47%) off on average for the rest. Against the NBS tables (Wagman et al., J. Phys. Chem. Ref. Data 11, Suppl. 2, 1982), ωB97M-V in SMD hydrates a lone HF 14 kJ/mol (43%) too weakly, and a water 4 kJ/mol (16%) too strongly, which by itself makes the side with HF too high.", "smiles": "F + [O]=[W](=[O])([OH])[O][W](=[O])(=[O])[OH] >> [O]=[W](=[O])([OH])[F] + [O]=[W](=[O])([OH])[OH]", "free_energy_at_25_C_kJ_per_mol": {"ωB97M-V": -12.1, "PBE0-D3(BJ)": -7.8, "r²SCAN-D4": -14.9, "LC-ωPBE-D3(BJ)": -10.4, "CCSD(T)": 1.3, "ωB97M-V in C-PCM": -11.5}, "energy_without_thermal_terms_by_ωB97M-V_kJ_per_mol": -3.3}, "starts_in_the_search": 10116, "doubts": ["Some of these results are doubtful; see the notes after them."], "series": ["MO₂(OH)–OMO₂OH, in which what changes is the element M", "WO₂(OH)–OWO₂OH with each etchant"], "structures_ang": {"the separate cluster": ["O -0.228 2.588 -0.839", "W -0.956 1.049 -1.123", "O -0.570 0.574 -2.736", "O -2.811 1.260 -0.918", "O -0.239 -0.227 0.076", "W 1.154 -0.671 1.278", "O 2.332 -1.953 0.576", "O 2.083 0.738 1.639", "O 0.449 -1.233 2.748", "H -3.438 0.774 -1.482", "H 2.223 -2.899 0.780"], "the reactants' complex": ["O -0.467 -2.034 -1.870", "W -0.176 -0.456 -1.244", "O -1.756 0.107 -0.725", "O 0.048 0.426 -2.925", "O 0.457 -0.970 0.568", "W 0.158 -0.400 2.303", "O 0.388 1.327 2.294", "O 1.305 -1.119 3.386", "O -1.572 -0.827 2.898", "F -3.327 0.307 1.133", "O 0.635 1.628 -0.558", "O 2.084 -0.658 -1.472", "H 0.203 1.385 -2.943", "H -2.323 -0.394 2.426", "H -2.711 0.240 0.350", "H 0.558 1.782 0.409", "H 1.568 1.791 -0.775", "H 2.520 -1.298 -0.884", "H 2.405 -0.838 -2.372"], "saddle 1": ["O -0.504 -1.980 -2.107", "W -0.229 -0.428 -1.421", "O -1.877 0.185 -1.058", "O 0.188 0.475 -3.044", "O 0.058 -0.901 0.439", "W -0.174 -0.323 2.216", "O 0.023 1.405 2.253", "O 1.240 -0.952 2.987", "O -1.474 -0.978 3.448", "F -2.299 0.182 1.245", "O 0.531 1.663 -0.642", "O 1.997 -0.698 -1.347", "H 0.470 1.404 -3.048", "H -2.397 -0.704 3.305", "H -2.189 0.226 0.126", "H 0.381 1.827 0.312", "H 1.479 1.826 -0.785", "H 2.337 -1.327 -0.688", "H 2.438 -0.901 -2.190"], "intermediate 1": ["O -1.300 -0.089 2.146", "W 0.442 -0.149 2.158", "O 1.023 -1.914 1.958", "O 1.020 0.449 3.680", "O 1.014 0.921 0.756", "W 0.579 1.877 -0.887", "O 2.176 1.962 -1.541", "O 0.322 3.456 -0.231", "O 0.262 -0.244 -1.629", "F -0.391 2.106 -2.531", "O 0.090 -2.673 -0.392", "O -1.633 1.381 -0.272", "H -1.733 0.861 0.556", "H 0.204 -1.078 -1.095", "H 0.683 -2.358 1.123", "H 0.596 -3.328 -0.902", "H -0.822 -3.010 -0.375", "H -2.176 2.176 -0.151", "H -0.357 -0.348 -2.370"], "saddle 2": ["O -1.643 1.904 -0.881", "W -0.520 2.057 0.443", "O -1.421 2.436 1.867", "O 0.717 3.406 0.033", "O 0.293 0.386 0.646", "W -0.594 -1.777 0.579", "O 0.250 -2.134 2.046", "O -1.520 -3.202 0.256", "O 0.906 -2.043 -0.627", "F -2.040 -0.713 1.298", "O -1.480 -0.875 -1.373", "O 2.591 -0.087 0.104", "H 0.995 4.063 0.696", "H 0.699 -2.077 -1.575", "H 2.947 0.488 -0.595", "H -1.621 0.098 -1.374", "H -2.332 -1.270 -1.620", "H 1.440 0.276 0.409", "H 2.331 -0.936 -0.333"], "intermediate 2": ["O -1.736 1.567 -0.369", "W -2.307 0.245 0.623", "O -3.903 0.706 1.088", "O -2.706 -1.327 -0.395", "O -0.227 -0.790 0.071", "W 1.639 -0.301 0.459", "O 2.305 -1.857 0.799", "O 1.287 0.383 2.013", "O 0.927 1.539 -0.680", "F 3.276 0.618 0.065", "O -1.488 0.214 2.327", "O 1.827 -0.862 -1.770", "H -3.643 -1.564 -0.495", "H -0.056 1.679 -0.616", "H 1.682 -0.143 -2.408", "H -0.510 0.291 2.402", "H -0.373 -1.480 -0.599", "H 2.650 -1.306 -2.035", "H 1.357 2.387 -0.480"], "held point 1": ["O -3.089 0.342 -1.955", "W -2.090 0.335 -0.547", "O -1.590 -1.332 -0.369", "O -0.826 0.671 1.392", "O -0.664 1.449 -1.151", "W 2.354 -0.551 -0.626", "O 3.725 -1.552 -0.336", "O 2.995 0.849 -1.409", "O 0.888 -2.009 0.260", "F 1.377 -1.234 -2.117", "O -3.416 0.900 0.702", "O 1.865 0.296 1.040", "H 0.145 0.505 1.285", "H 0.943 -2.108 1.225", "H 2.270 1.164 1.206", "H -3.239 0.814 1.654", "H -0.679 1.719 -2.085", "H -0.898 1.559 1.778", "H -0.071 -1.815 0.053"], "the products' complex": ["O -1.581 -1.978 -0.874", "W -0.775 -2.810 0.435", "O -1.369 -2.106 2.070", "O 1.061 -2.574 0.244", "O -1.159 -4.496 0.372", "W 0.414 1.380 0.608", "O 1.592 2.282 1.495", "O -0.390 0.411 1.803", "O 1.198 2.436 -1.289", "F -0.882 2.798 0.443", "O -0.977 0.673 -1.070", "O 1.515 -0.029 -0.150", "H 1.337 -1.618 0.058", "H -1.208 -0.292 -1.049", "H 0.686 2.284 -2.101", "H -1.177 -1.134 2.150", "H -1.817 1.156 -1.141", "H 1.322 3.398 -1.222", "H 2.211 0.217 -0.782"], "saddle 3": ["O -0.758 -0.774 -3.204", "W -0.331 -1.195 -1.581", "O 1.344 -0.216 -1.462", "O 0.554 -1.928 0.423", "O -1.554 -0.476 -0.584", "W -0.476 1.662 1.507", "O 0.090 2.827 2.636", "O 0.004 0.079 2.071", "O 1.449 1.599 0.465", "F -0.883 2.448 -0.217", "O -0.510 -3.087 -1.761", "O -2.325 1.645 1.921", "H 1.499 -2.151 0.430", "H 1.479 0.886 -0.243", "H -2.865 0.872 1.680", "H -0.456 -3.613 -0.945", "H 1.699 2.428 0.021", "H 0.416 -1.233 1.123", "H 1.624 0.227 -2.281"]}, "notes_on_the_results": {"doubts": ["For saddle 3: the surface is so flat that the vibrations don't confirm it as a saddle.", "The highest point of the climb is held point 1, and no saddle, so the barrier is only a rough one."]}, "run_times": ["search by a learned potential (OrbMol-v2) plus a model of solvation, 6 runs (8 to 19 atoms): 65 to 935 s each on 16 vCPUs (AMD EPYC, Intel Xeon).", "convergence of saddles, with the descents to their ends, by B3LYP-D4 in C-PCM water, in PySCF, 7 runs (19 atoms): 302 to 1,046 s each on 8 vCPUs (AMD EPYC, Intel Xeon).", "relaxation of the lowest candidates by B3LYP-D4 in C-PCM water, in PySCF, 7 runs (11 to 19 atoms): 62 to 675 s each on 8 vCPUs (AMD EPYC, Intel Xeon).", "vibrations by B3LYP-D4 in C-PCM water, in PySCF, 9 runs (11 to 19 atoms): 156 to 851 s each on 16 vCPUs (AMD EPYC, Intel Xeon).", "def2-TZVPD single points in PySCF, in four functionals in SMD water, and in ωB97M-V also in C-PCM and a vacuum, 16 runs (2 to 19 atoms): 11 to 1,457 s each on 4 vCPUs (AMD EPYC, Intel Xeon).", "relaxation of the lowest candidates by B3LYP-D4 in C-PCM water, in PySCF, 4 runs (2 to 8 atoms): 12 to 78 s each on 4 vCPUs (AMD EPYC).", "vibrations by B3LYP-D4 in C-PCM water, in PySCF, 4 runs (2 to 8 atoms): 7 to 67 s each on 4 vCPUs (AMD EPYC).", "search by a learned potential (OrbMol-v2) plus a model of solvation, 3 runs (2 to 7 atoms): 11 to 144 s each on 4 vCPUs (AMD EPYC)."]}